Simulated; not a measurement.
{"material": "amorphous SiO₂/largely crystalline HfO₂ with an oxide layer of 75% Dy and 25% Ce", "family": "dipole layers between amorphous silica and largely crystalline hafnia", "design": {"dopant": "Ce", "codopant": "Dy", "share": 75}, "added_cations_1e14_per_cm2": {"Ce": 1.81, "Dy": 5.44}, "method": "Learned potentials made this structure. NEP89 quenched the two films, and PET-MAD relaxed them, and then, with every mass set to 25 u, melted the middle of the stack at 5000 K, held it at 3200 K for 4.5 ps, cooled it to 1400 K in 9 ps and then to 100 K, and relaxed it. r²SCAN in our DFT code at 500 eV (PAW, Γ point, dipole correction) then relaxed it for up to 12 steps, towards 0.12 eV/Å. Atoms tagged 0 stayed where the potentials put them, and those tagged 2 moved as one body. The undoped stacks' and crystalline oxides' values were calculated beforehand in our DFT code, with the same PAW files. A threshold shift is the vacuum step of a blank, which is the same stack with a layer of HfO₂, less this stack's. The learned potential is poor for open 4f shells, so it melted Y in place of Dy, and only the DFT relaxation tells the two apart. There Dy is trivalent, with its 4f electrons held in the core, so their levels are left out of the gap.", "check_against_measurements": "This method missed its check: for six elements, differences between mean shifts were 0.32 V off, where 0.25 was allowed and predicting no change gives 0.44. That supports a large change's direction, and not its size. The other quantities are unchecked. No measured shift was compared for Ce. Measured with Dy alone, in other stacks: about −0.25 V from a 1 nm cap, of which an unknown share reached the interface (Van Elshocht et al., Journal of Vacuum Science and Technology B 27, 209, 2009).", "limits": "There is no silicon channel, gate metal or fixed charge, and the layer was put at the interface by hand. The potentials have no explicit long-range electrostatics. PET-MAD's energies favour large dipoles more than r²SCAN's do, so it probably exaggerates differences between layers. The slab's free faces can set its gap. The melt's height is fixed by an assumed volume for each oxide, which the added thickness mostly repeats.", "note": "This is one small glass. Its step scatters from glass to glass by 0.6 to 1.2 V, depending on the layer, so only the mean of many is a prediction. A state's shares are as our DFT code divides it among the atoms, and another division would give other shares.", "caution": "Some of these results are doubtful; see the notes after them.", "zero_of_the_shifts": "The blank only adds HfO₂ to HfO₂, which should shift nothing, yet its vacuum step lies 0.26 ± 0.05 V from that of the stack with no layer, for an unknown cause. So the zero of these shifts is unsure by about that much, and those from the blank were mostly more negative than the measured ones.", "threshold_shift_of_all_cells_V": {"mean": -0.515, "standard_error": 0.065, "cells": 123, "mean_from_the_stack_with_no_layer": -0.246}, "r2SCAN": {"vacuum_step_hafnia_less_silica_eV": -1.581, "slab_gap_eV": 1.503, "highest_filled_state_shares": {"O": 0.94, "Si": 0.01, "Hf": 0.03, "Dy": 0.02, "Ce": 0.0}, "lowest_empty_state_shares": {"O": 0.04, "Si": 0.0, "Hf": 0.0, "Dy": 0.0, "Ce": 0.95}, "threshold_shift_V": 0.436, "largest_force_left_eV_per_angstrom": 0.04, "dopants": {"Ce": {"effective_coordination_number": 3.94, "oxygen_bond_angstrom": 2.175, "share_of_its_oxygens_on_Si": 0.38, "share_of_its_oxygens_on_Hf": 0.5}, "Dy": {"effective_coordination_number": 5.38, "oxygen_bond_angstrom": 2.279, "share_of_its_oxygens_on_Si": 0.48, "share_of_its_oxygens_on_Hf": 0.52}}, "Si_O_Si_bridges": 42, "oxygens_on_one_Si": 12, "O_O_bonds": 0}, "structure_from_the_learned_potentials": {"cell_angstrom": [10.5, 10.5, 29.0], "elements": "O O O O O O O O O Si O O Si Si O Si Si Si O O O O O O O Si O O O O O Si O O O O O O O O O O Si Si Si O Si O O O Si O O O Si Si O O Si Si Si O Si O Si Si O O Si O Si Si O Hf O O Hf Hf Hf O O Hf Hf O O O O Hf O O O O Hf Hf Hf Hf Hf O O O O Hf Hf O O O Hf O Hf O O O Hf Hf O O Hf O O Hf O Hf O O O Hf Hf O O O O O O Hf O O O O O O O O O O O O O Dy O Ce O O O O Dy Ce Dy Dy O O O Dy Dy O O", "tags": "011011101101010001010010001001110010000111001101111111010001000001001111211122121221111211221111112221122222122211212222221212211111221222121111111111111111111111111", "positions_angstrom": [[2.528, 2.356, 7.686], [5.355, 7.515, 12.593], [8.924, 9.286, 10.672], [9.384, 2.866, 5.413], [3.769, 1.934, 12.931], [0.763, 4.976, 11.879], [8.528, 7.287, 14.827], [5.701, 1.542, 8.071], [4.526, 1.695, 10.403], [2.41, 8.328, 9.608], [9.777, 0.232, 5.683], [4.144, 5.148, 13.243], [1.121, 2.605, 8.46], [8.574, 9.982, 12.112], [4.651, 5.591, 5.144], [5.046, 5.304, 8.298], [5.757, 1.38, 6.459], [10.038, 9.867, 9.644], [10.267, 6.33, 7.499], [8.368, 1.1, 12.124], [6.161, 8.542, 7.801], [0.676, 4.146, 8.304], [7.181, 9.363, 12.67], [8.3, 8.687, 6.132], [2.06, 7.514, 8.284], [2.782, 2.344, 6.068], [2.334, 0.41, 11.397], [6.246, 7.569, 5.358], [6.214, 5.723, 7.266], [2.582, 7.668, 11.029], [0.991, 9.174, 9.824], [9.747, 5.028, 11.401], [2.756, 3.814, 5.38], [6.211, 10.37, 5.984], [7.056, 2.339, 10.2], [10.495, 1.789, 7.619], [9.468, 9.701, 8.138], [2.093, 6.323, 5.974], [4.251, 1.66, 5.846], [3.82, 9.065, 9.152], [1.51, 2.506, 10.026], [6.108, 8.681, 10.374], [6.706, 8.83, 6.304], [8.045, 3.649, 6.0], [5.801, 8.896, 11.942], [4.699, 10.082, 12.091], [3.29, 5.213, 5.962], [5.288, 6.604, 15.081], [10.331, 0.798, 10.366], [4.872, 6.643, 9.192], [3.9, 0.932, 11.687], [5.375, 3.986, 9.181], [0.503, 7.143, 13.918], [9.012, 3.552, 11.67], [1.117, 7.121, 7.013], [7.736, 2.53, 11.644], [1.428, 1.684, 5.419], [7.371, 4.934, 5.172], [9.78, 4.975, 8.265], [1.058, 1.499, 11.208], [6.162, 5.963, 5.661], [6.855, 2.518, 6.023], [9.676, 9.382, 6.567], [8.59, 4.231, 7.44], [10.389, 1.69, 5.987], [5.236, 8.236, 9.096], [3.717, 4.89, 7.492], [0.492, 8.458, 6.322], [4.506, 6.677, 13.68], [9.385, 5.314, 9.81], [5.62, 2.403, 9.442], [9.525, 6.37, 13.935], [3.434, 8.988, 23.856], [10.34, 3.958, 18.601], [5.098, 0.112, 18.052], [1.913, 8.26, 18.894], [1.685, 2.588, 23.426], [1.685, 7.836, 23.424], [1.982, 8.009, 15.537], [6.936, 6.547, 23.793], [3.339, 5.618, 20.125], [3.434, 5.172, 22.326], [5.185, 7.836, 23.425], [8.989, 10.446, 18.034], [9.74, 9.623, 13.167], [8.62, 2.781, 18.328], [6.937, 5.174, 20.21], [10.438, 10.423, 22.325], [3.583, 8.718, 16.508], [2.893, 3.487, 15.15], [10.432, 3.738, 23.85], [5.184, 9.303, 22.036], [1.818, 1.659, 19.599], [5.13, 1.37, 19.675], [5.233, 6.246, 19.654], [0.153, 9.389, 18.432], [7.057, 4.064, 17.651], [6.786, 9.446, 16.195], [10.436, 6.549, 23.792], [3.436, 1.298, 23.799], [1.685, 4.052, 22.034], [6.327, 0.986, 16.518], [3.438, 9.487, 18.377], [8.687, 9.307, 22.033], [1.687, 1.325, 21.844], [8.688, 6.578, 21.838], [8.685, 2.586, 23.419], [10.436, 8.99, 23.85], [8.832, 1.208, 19.625], [6.932, 3.736, 23.846], [5.182, 1.324, 21.838], [6.936, 1.297, 23.789], [8.506, 6.507, 19.615], [1.483, 6.554, 19.737], [5.185, 6.575, 21.841], [0.146, 2.085, 15.353], [5.183, 2.586, 23.42], [8.684, 4.055, 22.031], [8.69, 1.327, 21.837], [10.434, 5.172, 22.324], [1.687, 6.574, 21.841], [6.935, 10.42, 22.324], [10.497, 0.048, 20.183], [3.435, 3.739, 23.852], [1.907, 9.75, 14.358], [6.934, 5.172, 22.324], [3.435, 10.421, 22.33], [10.328, 5.282, 20.229], [6.968, 7.326, 18.747], [10.055, 7.756, 19.464], [5.284, 5.201, 17.86], [3.47, 0.111, 20.179], [1.688, 9.3, 22.032], [8.686, 7.839, 23.421], [6.99, 0.536, 20.2], [3.435, 6.547, 23.796], [10.435, 1.297, 23.796], [5.182, 4.053, 22.03], [10.499, 2.564, 20.033], [6.935, 8.988, 23.849], [3.57, 2.639, 19.518], [1.431, 2.91, 17.949], [2.28, 6.064, 15.872], [1.261, 5.437, 18.164], [3.016, 7.399, 13.75], [6.099, 2.38, 18.175], [8.732, 5.279, 18.011], [2.93, 4.399, 17.167], [8.052, 0.952, 15.289], [9.108, 2.745, 14.397], [9.006, 6.154, 12.376], [0.25, 8.695, 16.503], [4.533, 7.889, 18.869], [4.868, 1.453, 15.433], [1.423, 8.709, 12.511], [8.813, 9.381, 15.358], [2.136, 1.45, 14.51], [5.673, 7.722, 16.825], [6.979, 3.442, 15.817], [6.833, 2.988, 12.888], [0.78, 1.982, 12.707], [1.913, 5.173, 13.781], [5.082, 3.295, 14.163], [1.763, 0.225, 18.122], [9.893, 4.881, 14.523]]}, "structure_after_r2SCAN": {"cell_angstrom": [10.5, 10.5, 29.0], "elements": "O O O O O O O O O Si O O Si Si O Si Si Si O O O O O O O Si O O O O O Si O O O O O O O O O O Si Si Si O Si O O O Si O O O Si Si O O Si Si Si O Si O Si Si O O Si O Si Si O Hf O O Hf Hf Hf O O Hf Hf O O O O Hf O O O O Hf Hf Hf Hf Hf O O O O Hf Hf O O O Hf O Hf O O O Hf Hf O O Hf O O Hf O Hf O O O Hf Hf O O O O O O Hf O O O O O O O O O O O O O Dy O Ce O O O O Dy Ce Dy Dy O O O Dy Dy O O", "tags": "011011101101010001010010001001110010000111001101111111010001000001001111211122121221111211221111112221122222122211212222221212211111221222121111111111111111111111111", "positions_angstrom": [[2.528, 2.356, 7.686], [5.249, 7.431, 12.582], [8.847, 9.215, 10.64], [9.384, 2.866, 5.413], [3.686, 1.863, 12.839], [0.672, 4.902, 11.779], [8.383, 7.048, 14.8], [5.701, 1.542, 8.071], [4.489, 1.655, 10.354], [2.416, 8.32, 9.603], [9.777, 0.232, 5.683], [4.011, 4.93, 12.953], [1.121, 2.605, 8.46], [8.49, 9.872, 12.089], [4.651, 5.591, 5.144], [5.046, 5.304, 8.298], [5.757, 1.38, 6.459], [10.001, 9.791, 9.654], [10.267, 6.33, 7.499], [8.306, 0.996, 12.102], [6.161, 8.542, 7.801], [0.676, 4.146, 8.304], [7.11, 9.243, 12.667], [8.3, 8.687, 6.132], [2.06, 7.514, 8.284], [2.782, 2.344, 6.068], [2.304, 0.33, 11.307], [6.246, 7.569, 5.358], [6.214, 5.723, 7.266], [2.663, 7.658, 11.006], [0.913, 9.027, 9.9], [9.647, 4.919, 11.352], [2.756, 3.814, 5.38], [6.211, 10.37, 5.984], [7.031, 2.262, 10.153], [10.495, 1.789, 7.619], [9.468, 9.701, 8.138], [2.093, 6.323, 5.974], [4.251, 1.66, 5.846], [3.802, 9.087, 9.111], [1.466, 2.468, 10.029], [6.068, 8.628, 10.372], [6.706, 8.83, 6.304], [8.045, 3.649, 6.0], [5.719, 8.807, 11.93], [4.667, 10.033, 12.065], [3.29, 5.213, 5.962], [5.157, 6.15, 14.892], [10.305, 0.719, 10.358], [4.84, 6.647, 9.172], [3.857, 0.858, 11.609], [5.37, 3.985, 9.19], [0.368, 6.917, 13.844], [8.978, 3.416, 11.608], [1.117, 7.121, 7.013], [7.682, 2.432, 11.596], [1.428, 1.684, 5.419], [7.371, 4.934, 5.172], [9.78, 4.975, 8.265], [1.037, 1.422, 11.178], [6.162, 5.963, 5.661], [6.855, 2.518, 6.023], [9.676, 9.382, 6.567], [8.59, 4.231, 7.44], [10.389, 1.69, 5.987], [5.209, 8.234, 9.071], [3.717, 4.89, 7.492], [0.492, 8.458, 6.322], [4.381, 6.42, 13.498], [9.305, 5.277, 9.787], [5.587, 2.394, 9.426], [9.396, 6.144, 13.904], [3.244, 8.493, 23.604], [10.177, 3.466, 18.349], [4.875, -0.222, 17.784], [1.777, 7.741, 18.5], [1.495, 2.092, 23.174], [1.496, 7.342, 23.172], [1.866, 7.718, 15.399], [6.747, 6.052, 23.54], [3.149, 5.196, 19.824], [3.244, 4.678, 22.074], [4.996, 7.341, 23.172], [8.854, 9.98, 17.76], [9.653, 9.494, 13.136], [8.435, 2.312, 18.078], [6.756, 4.708, 19.929], [10.249, 9.928, 22.073], [3.546, 8.357, 16.286], [2.793, 3.298, 15.001], [10.243, 3.243, 23.598], [4.994, 8.808, 21.784], [1.665, 1.223, 19.394], [4.957, 0.932, 19.463], [5.046, 5.829, 19.407], [0.03, 8.936, 18.232], [6.864, 3.688, 17.532], [6.591, 9.197, 15.972], [10.246, 6.054, 23.54], [3.247, 0.803, 23.546], [1.496, 3.557, 21.782], [6.086, 0.729, 16.287], [3.3, 9.058, 18.159], [8.498, 8.812, 21.78], [1.498, 0.83, 21.592], [8.499, 6.083, 21.586], [8.495, 2.09, 23.167], [10.246, 8.495, 23.598], [8.642, 0.73, 19.364], [6.743, 3.241, 23.593], [4.992, 0.829, 21.586], [6.747, 0.802, 23.537], [8.359, 6.042, 19.377], [1.272, 6.102, 19.47], [4.995, 6.08, 21.589], [0.056, 1.758, 15.28], [4.994, 2.091, 23.167], [8.495, 3.56, 21.779], [8.501, 0.832, 21.584], [10.245, 4.677, 22.072], [1.498, 6.079, 21.589], [6.746, 9.925, 22.071], [10.291, -0.432, 19.95], [3.246, 3.244, 23.6], [1.85, 9.5, 14.23], [6.745, 4.677, 22.072], [3.246, 9.926, 22.078], [10.143, 4.79, 19.984], [6.845, 6.864, 18.47], [9.919, 7.296, 19.265], [5.06, 4.784, 17.642], [3.306, -0.369, 19.954], [1.498, 8.806, 21.78], [8.497, 7.344, 23.168], [6.812, 0.037, 19.939], [3.245, 6.052, 23.544], [10.246, 0.802, 23.544], [4.993, 3.558, 21.778], [10.31, 2.076, 19.78], [6.746, 8.493, 23.597], [3.404, 2.193, 19.447], [1.36, 2.503, 17.781], [2.137, 5.792, 15.759], [1.003, 5.01, 17.908], [2.872, 7.093, 13.632], [5.91, 2.009, 18.033], [8.591, 4.821, 17.786], [2.795, 4.111, 17.014], [7.883, 0.724, 15.137], [9.055, 2.459, 14.287], [8.861, 5.979, 12.351], [0.092, 8.384, 16.283], [4.452, 7.521, 18.667], [4.604, 1.218, 15.244], [1.29, 8.479, 12.434], [8.672, 9.17, 15.281], [2.14, 1.211, 14.43], [5.588, 7.388, 16.584], [6.749, 3.082, 15.699], [6.771, 2.884, 12.83], [0.754, 1.886, 12.687], [1.82, 4.916, 13.648], [4.977, 3.212, 14.075], [1.604, -0.219, 17.932], [9.751, 4.63, 14.447]]}, "notes_on_the_results": {"known_limit": "Where our DFT code holds a lanthanide's 4f shell in the core, it uses pslibrary's PAW files with an added f projector. That projector was set by agreement with VASP, so a repeat in VASP isn't wholly independent. "}, "run_times": ["melt and quench of 2 cells with the learned potential PET-MAD, 64 runs (165 atoms): 2,135 to 6,013 s each on 4 vCPUs (AMD EPYC, Intel Xeon).", "r²SCAN relaxation in our DFT code, 128 runs (165 atoms): 300 to 4,334 s each on 16 vCPUs (AMD EPYC, Intel Xeon).", "HSE06 single point in our DFT code, 4 runs (165 atoms): 596 to 1,143 s each on 16 vCPUs (AMD EPYC, Intel Xeon)."]}